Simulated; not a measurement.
{"material": "A free film of monoclinic (P2₁/c) ZrO2 with (001) faces, 6 layers of cations thick, in a 2×1 cell, at its crystal's own lattice, bare, doped with 1 × (1 La for Zr and 1 F for O) in the cell", "series": ["A free film of ZrO2, 6 layers of cations thick, with 4 in each, at its crystal's own lattice, doped with 1 × (1 La for Zr and 1 F for O) in the cell. What changes is the phase and its face.", "A free film of monoclinic (P2₁/c) ZrO2 with (001) faces, 6 layers of cations thick, in a 2×1 cell, at its crystal's own lattice, bare, doped with 1 × (a dopant's neutral group) in the cell. What changes is the dopant.", "A free film of a compound in the phase monoclinic (P2₁/c) with (001) faces, 6 layers of cations thick, in a 2×1 cell, at its crystal's own lattice, bare, doped with 1 × (1 La for the host's cation and 1 F for O) in the cell. What changes is the compound."], "method": "Plane-wave PAW DFT in VASP 6.6.1, with static nuclei and a 600 eV cutoff, on a neutral periodic film of Zr23LaO47F with 14 Å of vacuum and a dipole correction. It was cut from the crystal's r²SCAN+rVV10 structure (indexed on a cell of 5.130, 5.234 and 5.291 Å at 90.0°, 99.1° and 90.0°), with a face of 10.259 × 5.234 Å at 90.0°. Energies are on a 1×2 k-mesh that is shifted off Γ. Levels are on a 1×2 one with Γ, which can miss a band's edge, and so are HSE06's energies, as differences from r²SCAN+rVV10's. One-shot HSE06 is HSE06's energy and levels on r²SCAN+rVV10's orbitals, without self-consistency. There is no vibrational energy, substrate or electrode. The cell has 24 cation sites, 4 in each layer, so the dopants aren't dilute. At each depth the learned potential PET-MAD, with an electrostatic term of ours, searched their sites and surroundings, from the undoped film's r²SCAN+rVV10 structure. The dopants stay in the named layers of cations, or for an anion beside them, and anything that only balances their charge may lie about a layer further. The middle is only 2 layers under a face's, so it isn't the bulk. It is both central layers, which dopants may share, so the sign of the vacuum's step there can depend on which the search took. r²SCAN+rVV10 relaxed the lowest few, with every atom free and steps from PET-MAD, and the other functionals' values are single points on the lowest that keeps the phase, or failing that the lowest. For the solution energy the undoped film takes up 1 cation of hexagonal La2O3 and 1 HF and gives off 1 cation of monoclinic ZrO2 and 0.5 H2O, with molecules as free ones at 0 K. By our own mark, a doped film keeps its phase if the bonds of the half of its cations that lie furthest from the dopants are, as vectors, within 0.16 Å of the undoped film's on average.", "known_errors": ["r²SCAN+rVV10's segregation energies, against 4 estimated from annealed surfaces (Y in ZrO2 and Al2O3, Ca in MgO and Mg in Al2O3): 143% off on average (our mark is 50%), and 3 are too large in size; 4 of 4 have the right sign. This missed our marks. Their trends across dopants, and the solution energies, are unchecked.", "The crystals' ionisation energies in HSE06, one-shot or self-consistent, against 9 from photoemission on oxides and GaN: 7% off on average (our mark is 10%), and 3 are too large in size; the changes between them are 71% off (mark 50%), and 24 of 27 go the right way. This missed our marks.", "A search with twice the effort, from another seed, found a lower form, by over 0.05 eV a cell, in 3 of 35 of the dopants' depths that keep their phase. The largest gain was 1.05 eV a cell, or 70% of their mean solution energy.", "In PBEsol, Quantum ESPRESSO's energies for each area differ from VASP's by 1.1% on average, in 82 of our bare films.", "On average over the 319 of our bare ZrO2 films that had both, one-shot HSE06 differs from self-consistent HSE06 by 0.2% in the energy for each area, +0.05 eV (+0.6%) in the ionisation energy and +0.12 eV (+2.4%) in the gap.", "A dopant's own empty level may be further off. One-shot gaps are wider than self-consistent ones by 10% in TiO2, 32% in CeO2, and within 5% of them in our other compounds that had both.", "A doped film often has several nearly tied forms, and which is lowest can change the vacuum's step by 1 eV, or as much as its whole size."], "thickness_at_the_crystal's_density_nm": 1.57, "segregation_energy_eV_per_La": {"about": "The film's energy with the dopants there, over that with them in its middle.", "in the top layer": {"r²SCAN+rVV10": -1.84, "r²SCAN": -1.881, "PBEsol": -1.661, "LDA": -1.59, "one-shot HSE06": -1.905, "methods_agree_on_the_sign": "yes"}, "in the second layer": {"r²SCAN+rVV10": -0.37, "r²SCAN": -0.409, "PBEsol": -0.399, "LDA": -0.36, "one-shot HSE06": -0.457, "methods_agree_on_the_sign": "yes"}}, "about_the_edges": "Against the vacuum beside each face. The film's own edges are its last filled and first empty levels, wherever in the film they lie.", "the_undoped_film's_own_edges_eV": {"r²SCAN+rVV10": {"top": {"ionisation_energy": 8.11, "electron_affinity": 3.84}, "bottom": {"ionisation_energy": 8.11, "electron_affinity": 3.84}, "gap": 4.27}, "one-shot HSE06": {"top": {"ionisation_energy": 8.86, "electron_affinity": 3.36}, "bottom": {"ionisation_energy": 8.87, "electron_affinity": 3.37}, "gap": 5.5}}, "about_the_sites": "Coordinations are Hoppe's effective ones, with their weighted bond lengths, and charges are Bader's.", "with_the_dopants": {"in the top layer": {"search": "PET-MAD relaxed 577 starts, of which 0 left the phase, and r²SCAN+rVV10 relaxed 4. Of PET-MAD's starts, 5 came from the forms that like dopants or hosts take. The others ended +0.04, +0.06 and +0.07 eV from this one.", "r²SCAN+rVV10_change_in_the_bonds_far_from_them_A": 0.03, "that_change_in_each_layer_from_the_top_A": [0.66, 0.22, 0.07, 0.04, 0.02, 0.02], "solution_energy_eV_per_La": {"r²SCAN+rVV10": -2.627, "r²SCAN": -2.57, "PBEsol": -2.295, "LDA": -2.54, "one-shot HSE06": -2.499, "methods_agree_on_the_sign": "yes"}, "change_from_the_undoped_film_in_the_top's_vacuum_over_the_bottom's_eV": {"PBEsol": -1.32, "LDA": -1.33}, "the_film's_own_edges_eV": {"r²SCAN+rVV10": {"top": {"ionisation_energy": 6.69, "electron_affinity": 2.4}, "bottom": {"ionisation_energy": 8.1, "electron_affinity": 3.81}, "gap": 4.29}, "one-shot HSE06": {"top": {"ionisation_energy": 7.44, "electron_affinity": 1.92}, "bottom": {"ionisation_energy": 8.85, "electron_affinity": 3.34}, "gap": 5.51}}, "r²SCAN+rVV10_sites": [{"what": "La", "depth_under_the_top_layer_A": -0.5, "coordination": 4.1, "bond_A": 2.327, "bader_charge_e": 2.18}, {"what": "F", "depth_under_the_top_layer_A": -0.91, "distances_to_those_before_A": [2.68], "as": "1 F on 2 cations at 2.37 Å, -0.80 e"}]}, "in the second layer": {"search": "PET-MAD relaxed 578 starts, of which 1 left the phase, and r²SCAN+rVV10 relaxed 3. Of PET-MAD's starts, 6 came from the forms that like dopants or hosts take. The others ended +0.12 and +0.14 eV from this one.", "r²SCAN+rVV10_change_in_the_bonds_far_from_them_A": 0.03, "that_change_in_each_layer_from_the_top_A": [0.13, 0.2, 0.12, 0.04, 0.02, 0.02], "solution_energy_eV_per_La": {"r²SCAN+rVV10": -1.157, "r²SCAN": -1.098, "PBEsol": -1.034, "LDA": -1.311, "one-shot HSE06": -1.051, "methods_agree_on_the_sign": "yes"}, "change_from_the_undoped_film_in_the_top's_vacuum_over_the_bottom's_eV": {"PBEsol": 0.32, "LDA": 0.32}, "the_film's_own_edges_eV": {"r²SCAN+rVV10": {"top": {"ionisation_energy": 8.23, "electron_affinity": 4.17}, "bottom": {"ionisation_energy": 7.87, "electron_affinity": 3.82}, "gap": 4.05}, "one-shot HSE06": {"top": {"ionisation_energy": 8.99, "electron_affinity": 3.69}, "bottom": {"ionisation_energy": 8.63, "electron_affinity": 3.34}, "gap": 5.29}}, "r²SCAN+rVV10_sites": [{"what": "La", "depth_under_the_top_layer_A": 2.49, "coordination": 7.3, "bond_A": 2.417, "bader_charge_e": 2.17}, {"what": "F", "depth_under_the_top_layer_A": 3.45, "distances_to_those_before_A": [2.34], "as": "1 F on 3 cations at 2.25 Å, -0.81 e"}]}, "in the middle": {"search": "PET-MAD relaxed 634 starts, of which 37 left the phase, and r²SCAN+rVV10 relaxed 3. Of PET-MAD's starts, 6 came from the forms that like dopants or hosts take. The others ended +0.15 and +0.23 eV from this one.", "r²SCAN+rVV10_change_in_the_bonds_far_from_them_A": 0.07, "that_change_in_each_layer_from_the_top_A": [0.04, 0.06, 0.12, 0.26, 0.23, 0.12], "solution_energy_eV_per_La": {"r²SCAN+rVV10": -0.786, "r²SCAN": -0.689, "PBEsol": -0.635, "LDA": -0.95, "one-shot HSE06": -0.594, "methods_agree_on_the_sign": "yes"}, "change_from_the_undoped_film_in_the_top's_vacuum_over_the_bottom's_eV": {"r²SCAN+rVV10": 0.0, "r²SCAN": 0.0, "PBEsol": 0.01, "LDA": 0.01}, "the_film's_own_edges_eV": {"r²SCAN+rVV10": {"top": {"ionisation_energy": 8.12, "electron_affinity": 3.84}, "bottom": {"ionisation_energy": 8.12, "electron_affinity": 3.84}, "gap": 4.28}, "one-shot HSE06": {"top": {"ionisation_energy": 8.87, "electron_affinity": 3.38}, "bottom": {"ionisation_energy": 8.87, "electron_affinity": 3.38}, "gap": 5.5}}, "r²SCAN+rVV10_sites": [{"what": "La", "depth_under_the_top_layer_A": 7.95, "coordination": 7.3, "bond_A": 2.41, "bader_charge_e": 2.17}, {"what": "F", "depth_under_the_top_layer_A": 8.8, "distances_to_those_before_A": [2.42], "as": "1 F on 3 cations at 2.29 Å, -0.81 e"}]}}, "r²SCAN+rVV10_structure_with_the_dopants_in_the_top_layer": {"cell_A": [[10.259, 0.0, 0.0], [0.0, 5.234, 0.0], [0.0, 0.0, 29.5]], "fractional_positions": {"O": "0.1932 0.6033 0.7623; 0.7028 0.7527 0.7567; 0.9859 0.1608 0.7469; 0.4383 0.7110 0.7029; 0.9337 0.6872 0.6990; 0.7405 0.2638 0.6872; 0.2347 0.2496 0.6827; 0.1935 0.7497 0.6718; 0.7048 0.7678 0.6679; 0.5077 0.3169 0.6561; 0.9952 0.2785 0.6532; 0.4682 0.8097 0.6123; 0.9730 0.7948 0.6099; 0.2801 0.2545 0.5935; 0.7763 0.2473 0.5930; 0.2381 0.7421 0.5831; 0.7395 0.7381 0.5803; 0.5449 0.1924 0.5640; 0.0474 0.1879 0.5639; 0.5117 0.6920 0.5212; 0.0122 0.6898 0.5206; 0.3201 0.2424 0.5034; 0.8203 0.2426 0.5032; 0.2784 0.7516 0.4939; 0.7806 0.7519 0.4912; 0.0877 0.3002 0.4747; 0.5867 0.2979 0.4744; 0.5616 0.7864 0.4293; 0.0551 0.7935 0.4292; 0.3616 0.2440 0.4145; 0.8600 0.2513 0.4144; 0.3209 0.7360 0.4060; 0.8229 0.7471 0.4009; 0.1238 0.1988 0.3860; 0.6226 0.2186 0.3847; 0.1231 0.7313 0.3354; 0.6210 0.7797 0.3321; 0.8918 0.2547 0.3284; 0.3782 0.1791 0.3260; 0.3814 0.6895 0.3215; 0.8772 0.7606 0.3107; 0.1622 0.2836 0.2934; 0.6548 0.3331 0.2917; 0.1038 0.7816 0.2452; 0.3929 0.8329 0.2401; 0.6719 0.8271 0.2393; 0.9027 0.2829 0.2377", "F": "0.5086 0.2479 0.7542", "La": "0.2980 0.9558 0.7406", "Zr": "0.8290 0.9712 0.7231; 0.0827 0.4511 0.7154; 0.6008 0.5204 0.7151; 0.3445 0.5413 0.6411; 0.8503 0.5359 0.6361; 0.1300 0.0370 0.6265; 0.6204 0.0513 0.6261; 0.3875 0.9539 0.5497; 0.8897 0.9518 0.5485; 0.1689 0.4536 0.5366; 0.6691 0.4539 0.5355; 0.4300 0.5383 0.4601; 0.9314 0.5359 0.4587; 0.2094 0.0349 0.4468; 0.7119 0.0431 0.4458; 0.4708 0.9512 0.3711; 0.9757 0.9544 0.3683; 0.2570 0.4381 0.3570; 0.7432 0.4751 0.3559; 0.2505 0.9279 0.2814; 0.0110 0.5111 0.2768; 0.5371 0.6453 0.2723; 0.7866 0.0640 0.2723"}}, "run_times": ["a crystal's r²SCAN+rVV10 relaxation in VASP, with steps from PET-MAD, 10 runs (12 to 24 atoms): 274 to 1,537 s each on 16 vCPUs (AMD EPYC, Intel Xeon).", "a search of the faces with the learned potential PET-MAD, 4 runs (36 to 72 atoms): 185 to 308 s each on 16 vCPUs (AMD EPYC, Intel Xeon).", "a film's r²SCAN+rVV10 relaxation in VASP, with steps from PET-MAD, 14 runs (36 to 72 atoms): 556 to 2,418 s each on 16 vCPUs (AMD EPYC, Intel Xeon).", "a crystal's r²SCAN+rVV10 relaxation in VASP, with steps from PET-MAD, 3 runs (5 to 12 atoms): 330 to 461 s each on 8 vCPUs (AMD EPYC, Intel Xeon).", "a search of the dopants' sites with the learned potential PET-MAD, 12 runs (72 atoms): 163 to 398 s each on 32 vCPUs (AMD EPYC, Intel Xeon).", "a search of the dopants' sites with the learned potential PET-MAD, 9 runs (72 atoms): 17 to 80 s each on 8 vCPUs (AMD EPYC, Intel Xeon).", "a film's single points in VASP, in r²SCAN+rVV10, r²SCAN, PBEsol and the LDA, with Bader's charges by critic2, 4 runs (72 atoms): 1,791 to 2,323 s each on 16 vCPUs (AMD EPYC).", "a film's one-shot HSE06 single point in VASP, after one in r²SCAN+rVV10, 4 runs (72 atoms): 1,255 to 1,803 s each on 16 vCPUs (AMD EPYC, Intel Xeon).", "a crystal's single points in VASP, in r²SCAN+rVV10, r²SCAN, PBEsol and the LDA, with Bader's charges by critic2, 2 runs (5 to 24 atoms): 186 to 558 s each on 8 vCPUs (AMD EPYC).", "a crystal's one-shot HSE06 single point in VASP, after one in r²SCAN+rVV10 (24 atoms): 138 s on 16 vCPUs (AMD EPYC).", "a crystal's one-shot HSE06 single point in VASP, after one in r²SCAN+rVV10, 2 runs (5 to 12 atoms): 155 to 197 s each on 8 vCPUs (AMD EPYC).", "a crystal's single points in VASP, in r²SCAN+rVV10, r²SCAN, PBEsol and the LDA, with Bader's charges by critic2 (12 atoms): 179 s on 16 vCPUs (AMD EPYC).", "a molecule's r²SCAN+rVV10 relaxation in VASP, and its single points in the other functionals, 2 runs (2 to 3 atoms): 457 to 496 s each on 16 vCPUs (AMD EPYC)."]}